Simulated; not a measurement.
{"material": "amorphous Si₆₂C₃₈ at 2.280 g/cm³", "family": "covalent amorphous films", "design": {"base": "C", "second": "Si", "second_percent": 62, "third": null, "third_percent": 0, "fourth": null, "fourth_percent": 0, "packing": 91}, "nominal_atomic_percent": {"C": 38.0, "Si": 62.0}, "method": "One cell of this glass, which learned potentials quenched from the melt and DFT then relaxed. One cell's values scatter about the glass's. Springs hindered gas molecules from forming while it was hot, and where there is Si they also hinder any O from bonding to C or H. The density is an input. So fast a quench leaves far more dangling bonds than a real film has, and the composition may really crystallise or unmix. VASP then calculated the cells in r²SCAN+rVV10 at one k-point, without spin. A cell counts as relaxed if no force is over 0.15 eV/Å. A learned potential proposes how the ions follow a strain or a field, and directions in which it slides are pinned. That can leave one cell's modulus a fifth too high. The moduli are Voigt's averages, an upper bound. Neighbours are counted within 0.4 Å of the sum of their covalent radii but not across four-membered rings, and their means are over the atoms other than hydrogen. The mean bond length averages each kind of bond's median, and leaves out bonds to hydrogen. The formation energy is from the elements' crystals and molecules, whose runs had their own cutoff and k-meshes, with no correction. The electrons' responses are plain r²SCAN's. The spectrum is of independent electrons on a finer mesh, with the empty bands raised by HSE06's shift. The index is at 633 nm, from ε∞ in a finite field, with that spectrum's dispersion. A defect's absorption can pull a cell's index below √ε∞.", "check_against_measurements": {"summary": "Against measurements on deposited films, at their measured densities, this method's mean error, and its root-mean-square error in a change, were: Young's modulus 15% high and 31% (9 cases, and 4 with no value); index 31% high and 76% (10 cases, and 7 with no value); dielectric constant κ 4% low and 23% (13 cases, and 1 with no value). Over amorphous materials of all sorts, they were 1% high and 2% for 50 bond lengths, and 1% high and 13% for 53 coordination numbers. The index did no better than predicting no change. No formation energy or thermal conductivity was compared.", "properties": {"Young's modulus": {"bar": "missed, with an error in a change of 31%, against a bar of 22% and 143% for predicting no change", "least_change_taken_as_resolved": "37%"}, "dielectric constant κ": {"bar": "missed, with an error in a change of 23%, against a bar of 15% and 40% for predicting no change", "least_change_taken_as_resolved": "27%"}, "mean bond length": {"bar": "missed, with an error in a change of 2.7% among films, against a bar of 2% and 22% for predicting no change", "least_change_taken_as_resolved": "4%"}, "mean coordination number": {"bar": "missed, with an error in a change of 13% (15% among films), against a bar of 10% and 69% for predicting no change", "least_change_taken_as_resolved": "17%"}}, "failed": {"refractive index": "an error in a change of 76%, against a bar of 3.5% and 18% for predicting no change"}}, "atoms_in_the_cell": {"C": 38, "Si": 62}, "density_g_per_cm3": 2.28, "youngs_modulus_gpa": 136.696, "mean_coordination": 3.82, "mean_bond_length_angstrom": 2.027, "formation_energy_ev_per_atom": 0.309, "pressure_gpa": -3.648, "bulk_modulus_gpa": 64.521, "shear_modulus_gpa": 59.594, "failures": [], "structure_from_the_learned_potential": {"cubic_cell_side_angstrom": 11.698, "positions_angstrom": {"C": [[0.98, 6.312, 9.27], [5.5, 0.727, 4.388], [6.339, 10.82, 8.999], [7.273, 11.681, 11.419], [5.053, 1.811, 10.172], [7.786, 2.37, 5.571], [1.379, 11.5, 10.759], [4.972, 1.337, 1.605], [2.422, 0.652, 5.631], [0.786, 4.296, 11.464], [4.797, 10.55, 6.144], [2.584, 8.703, 10.379], [9.524, 4.261, 11.454], [3.371, 11.32, 8.557], [3.494, 4.559, 10.237], [6.674, 4.483, 9.978], [11.438, 9.152, 9.657], [10.67, 7.176, 11.592], [2.195, 3.689, 2.561], [7.806, 11.138, 6.379], [5.114, 6.992, 10.992], [0.896, 9.243, 1.106], [2.112, 2.375, 8.994], [2.727, 2.025, 0.267], [8.025, 2.203, 9.381], [4.83, 4.231, 0.763], [4.362, 10.787, 11.405], [2.238, 6.452, 0.606], [4.481, 8.466, 8.132], [0.357, 11.661, 7.829], [4.811, 1.891, 7.15], [7.498, 6.459, 0.542], [10.331, 11.112, 0.318], [9.313, 11.201, 9.073], [10.972, 1.869, 10.17], [7.722, 0.805, 2.773], [7.545, 2.889, 0.843], [6.388, 3.708, 3.327]], "Si": [[0.927, 3.178, 3.688], [10.359, 3.916, 3.487], [2.426, 8.332, 0.563], [11.028, 3.752, 10.499], [4.34, 0.745, 5.843], [3.705, 2.939, 1.603], [0.835, 1.049, 9.434], [0.18, 10.195, 11.292], [7.487, 3.802, 8.434], [9.63, 1.413, 8.961], [4.01, 7.693, 9.673], [0.906, 10.762, 2.304], [1.308, 8.141, 9.084], [5.09, 3.685, 10.561], [10.775, 1.276, 0.286], [2.826, 5.735, 8.967], [6.679, 0.892, 9.811], [6.703, 4.37, 4.931], [4.527, 0.043, 2.887], [6.896, 1.18, 1.19], [10.934, 10.53, 8.653], [7.677, 10.602, 3.029], [9.428, 3.025, 1.267], [8.911, 0.737, 5.726], [6.176, 8.096, 0.411], [2.215, 3.315, 10.672], [3.893, 5.691, 11.669], [9.862, 8.274, 10.277], [6.782, 1.985, 3.911], [8.947, 4.059, 5.454], [6.392, 10.915, 5.243], [6.473, 4.248, 1.612], [6.805, 6.272, 10.455], [7.887, 10.429, 8.04], [9.368, 5.977, 0.58], [8.901, 10.68, 10.921], [1.299, 4.967, 1.495], [3.089, 7.809, 7.142], [3.292, 5.337, 6.729], [1.226, 2.102, 5.73], [11.524, 4.956, 8.501], [10.898, 5.92, 2.413], [9.458, 0.68, 3.382], [3.868, 1.495, 8.676], [8.246, 7.489, 8.712], [6.131, 10.281, 10.856], [1.346, 0.843, 0.669], [4.849, 10.243, 7.969], [0.685, 6.168, 11.081], [4.253, 0.957, 11.644], [2.475, 11.165, 4.06], [11.076, 8.183, 1.536], [4.393, 9.683, 1.318], [10.942, 1.23, 6.867], [2.087, 11.166, 7.133], [7.977, 3.443, 10.844], [3.227, 9.609, 5.654], [2.926, 10.543, 10.222], [9.241, 5.294, 7.618], [6.239, 2.89, 6.739], [10.182, 10.463, 2.128], [1.63, 3.621, 7.541]]}}, "structure_relaxed_by_dft": {"cubic_cell_side_angstrom": 11.698, "positions_angstrom": {"C": [[1.073, 6.304, 9.14], [5.467, 0.716, 4.418], [6.349, 10.842, 8.978], [7.274, 11.661, 11.421], [5.064, 1.809, 10.186], [7.864, 2.295, 5.606], [1.368, 11.525, 10.763], [4.97, 1.317, 1.61], [2.368, 0.612, 5.611], [0.795, 4.301, 11.408], [4.724, 10.582, 6.177], [2.605, 8.708, 10.322], [9.504, 4.295, 11.444], [3.359, 11.307, 8.569], [3.523, 4.564, 10.24], [6.678, 4.499, 10.003], [11.375, 9.17, 9.7], [10.789, 7.15, 11.541], [2.133, 3.694, 2.572], [7.775, 11.128, 6.384], [5.122, 7.019, 10.97], [0.921, 9.248, 1.061], [2.119, 2.379, 8.971], [2.721, 2.04, 0.261], [8.028, 2.214, 9.416], [4.823, 4.22, 0.781], [4.341, 10.788, 11.407], [2.256, 6.443, 0.589], [4.561, 8.442, 8.075], [0.362, 11.659, 7.845], [4.782, 1.886, 7.16], [7.668, 6.836, 0.278], [10.335, 11.164, 0.331], [9.316, 11.214, 9.091], [10.969, 1.899, 10.175], [7.739, 0.803, 2.845], [7.543, 2.847, 0.888], [6.188, 3.64, 3.481]], "Si": [[0.846, 3.193, 3.706], [10.248, 3.966, 3.494], [2.455, 8.327, 0.557], [11.001, 3.782, 10.455], [4.262, 0.762, 5.848], [3.681, 2.931, 1.62], [0.825, 1.069, 9.439], [0.158, 10.254, 11.311], [7.477, 3.781, 8.45], [9.625, 1.425, 8.97], [4.029, 7.667, 9.616], [0.975, 10.76, 2.271], [1.137, 8.106, 9.426], [5.104, 3.679, 10.576], [10.78, 1.326, 0.303], [2.982, 5.735, 8.911], [6.694, 0.907, 9.819], [6.224, 4.451, 5.091], [4.506, 0.034, 2.902], [6.914, 1.113, 1.231], [10.93, 10.553, 8.673], [7.876, 10.666, 3.336], [9.42, 3.075, 1.276], [8.943, 0.709, 5.711], [6.248, 8.144, 0.313], [2.231, 3.324, 10.644], [3.926, 5.696, 11.672], [9.798, 8.262, 10.34], [6.79, 1.958, 4.021], [8.685, 4.064, 5.396], [6.3, 10.971, 5.344], [6.334, 3.947, 1.771], [6.796, 6.309, 10.392], [7.906, 10.364, 8.057], [9.369, 6.049, 0.504], [8.914, 10.709, 10.938], [1.249, 4.957, 1.468], [3.677, 7.568, 6.772], [3.487, 5.177, 6.692], [1.161, 2.056, 5.713], [11.515, 4.952, 8.424], [10.841, 5.945, 2.38], [9.559, 0.768, 3.359], [3.875, 1.489, 8.692], [8.246, 7.468, 8.679], [6.099, 10.284, 10.826], [1.344, 0.864, 0.681], [4.846, 10.263, 7.98], [0.748, 6.145, 11.048], [4.256, 0.961, 11.651], [2.493, 11.141, 4.031], [11.095, 8.187, 1.497], [4.424, 9.684, 1.305], [10.904, 1.207, 6.881], [2.068, 11.135, 7.152], [7.95, 3.462, 10.884], [3.214, 9.574, 5.649], [2.908, 10.567, 10.229], [9.215, 5.264, 7.545], [6.265, 2.832, 6.739], [10.292, 10.525, 2.155], [1.635, 3.588, 7.454]]}}, "run_times": ["melt and quenches on learned NEPs in LAMMPS, and an anneal on PET-MAD-S 1.6, 6 runs (100 atoms): 2,130 to 2,185 s each on 4 vCPUs (Intel Xeon).", "r²SCAN+rVV10 relaxation in VASP, 5 runs (100 atoms): 602 to 1,737 s each on 16 vCPUs (AMD EPYC, Intel Xeon).", "r²SCAN response to a field in VASP, 3 runs (100 atoms): 930 to 2,329 s each on 16 vCPUs (Intel Xeon).", "r²SCAN+rVV10 force constants in VASP, 3 runs (100 atoms): 767 to 1,432 s each on 16 vCPUs (AMD EPYC).", "r²SCAN+rVV10 elastic constants in VASP, 5 runs (100 atoms): 907 to 1,613 s each on 16 vCPUs (AMD EPYC, Intel Xeon).", "HSE06 levels in VASP, 3 runs (100 atoms): 103 to 166 s each on 16 vCPUs (AMD EPYC, Intel Xeon).", "r²SCAN optical spectrum in VASP, 3 runs (100 atoms): 362 to 974 s each on 16 vCPUs (AMD EPYC, Intel Xeon).", "r²SCAN response to a field in VASP (again, by damped steps, as the Born charges had missed their sum rule) (100 atoms): 14,800 s on 16 vCPUs (AMD EPYC)."]}